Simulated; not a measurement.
{"formula": "BiZnO2F", "space_group": "P2_1/m", "property": "Bader charges", "method": {"name": "r²SCAN+rVV10, with Bader's analysis of the density", "program": "our DFT code", "known_error": "In our tests on over 100 crystals, our DFT code's and VASP's mean charges of an element differed by 0.01 e in the median, and by about 0.3 e at most, in perchlorates, where our DFT code's match a calculation with all the electrons."}, "notes": ["A Bader charge is not an oxidation state: in a salt it's usually smaller, and in an alloy it also counts how the atoms share the space.", "Our own script averages the atoms' charges, and gives any maximum of the density on a bond between two like atoms of a non-metal or metalloid to those atoms.", "The values leave out spin–orbit coupling.", "The remaining notes are on the crystal's structure and ground state.", "Without spin–orbit coupling, a wide gap in r²SCAN+rVV10 of an oxide of Bi is typically within about 10% of the measured edge of absorption.", "With spin–orbit coupling a gap in r²SCAN+rVV10 is usually too narrow, so it needn't be nearer the real one than the gap without."], "values": {"mean_charges_e": {"Bi": 1.9, "Zn": 1.39, "O": -1.24, "F": -0.8}, "mean_basin_volumes_Å3": {"Bi": 20.8, "Zn": 9.9, "O": 13.0, "F": 14.9}}, "structure": {"cell": {"a": 4.921, "b": 3.959, "c": 7.356, "beta": 87.54}, "sites": [["Bi", "2e", 0.2444, 0.25, 0.3579], ["Zn", "2e", 0.1312, 0.25, 0.8741], ["O", "2e", 0.9728, 0.25, 0.6133], ["O", "2e", 0.9922, 0.25, 0.1354], ["F", "2e", 0.52, 0.25, 0.8265]], "relaxed_in": "r²SCAN+rVV10", "starting_structure": "a calculated one from the Open Quantum Materials Database"}, "ground_state": {"method": "r²SCAN+rVV10", "program": "our DFT code", "energy_above_hull_meV_per_atom": 73, "magnetic_order": "none"}, "run_times": {"this_property": ["Our DFT code, r²SCAN+rVV10 single point with Bader charges (10 atoms, 280 k-points): 9 s on 16 vCPUs (AMD EPYC)."]}}